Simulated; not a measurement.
{"formula": "WPt2", "space_group": "I4/mmm", "property": "Bader charges", "method": {"name": "r²SCAN, with Bader's analysis of the density", "program": "our DFT code", "known_error": "In our tests on over 100 crystals, our DFT code's and VASP's mean charges of an element differed by 0.01 e in the median, and by about 0.3 e at most, in perchlorates, where our DFT code's match a calculation with all the electrons."}, "notes": ["A Bader charge is not an oxidation state: in a salt it's usually smaller, and in an alloy it also counts how the atoms share the space.", "Our own script averages the atoms' charges, and gives any maximum of the density on a bond between two like atoms of a non-metal or metalloid to those atoms.", "Electrons between the atoms, as in an electride, count as an atom's unless the density has a maximum there.", "The values leave out spin–orbit coupling."], "caution": "The crystal's structure or ground state is in some doubt; see the notes after the results.", "structure": {"cell": {"a": 2.771, "c": 11.983}, "sites": [["W", "2a", 0, 0, 0], ["Pt", "4e", 0, 0, 0.3411]], "relaxed_in": "r²SCAN", "starting_structure": "a calculated one from the Alexandria database"}, "values": {"mean_charges_e": {"W": 1.05, "Pt": -0.53}, "mean_basin_volumes_Å3": {"W": 12.8, "Pt": 16.6}}, "ground_state": {"method": "r²SCAN", "program": "our DFT code", "energy_above_hull_meV_per_atom": 52, "magnetic_order": "none"}, "notes_on_the_results": {"notes": ["The remaining notes are on the crystal's structure and ground state.", "The crystal lies 52 meV per atom above another structure of this formula, one from the Materials Project in space group Immm."]}, "run_times": {"this_property": ["Our DFT code, r²SCAN single point with Bader charges (3 atoms, 4,608 k-points): 19 s on 4 vCPUs (Intel Xeon)."]}}